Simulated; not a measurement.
{"formula": "AuScO2", "space_group": "P6_3/mmc", "property": "Mössbauer parameters", "of": {"nucleus": "197Au"}, "method": {"name": "r²SCAN", "program": "dft", "known_error": "Those of linear gold(I) were 11 to 38% too small, and those of square-planar gold(III) up to 1.9 mm/s off, most of all where the measured one is near zero."}, "notes": ["Spin–orbit coupling is left out, which can move the gradients at and beside Au. In our tests it moved some heavy elements' by next to nothing, and Bi's in Bi₂Se₃ by over half.", "The remaining notes are on the crystal's structure and ground state.", "In our tests on compounds of Rh, Ir, Pd, Pt or Au with oxygen or a halogen, the gap in r²SCAN was typically 30 to 50% narrower than HSE06's, which may itself be too wide.", "With spin–orbit coupling a gap in r²SCAN is usually too narrow, so it needn't be nearer the real one than the gap without."], "structure": {"cell": {"a": 3.236, "c": 12.168}, "sites": [["Au", "2c", "1/3", "2/3", 0.25], ["Sc", "2a", 0, 0, 0], ["O", "4f", "1/3", "2/3", 0.082]], "relaxed_in": "r²SCAN", "starting_structure": "a calculated one from the Materials Project"}, "values": {"sites": {"Au": {"isomer_shift_mm_per_s": null, "quadrupole_splitting_mm_per_s": -2.97, "Vzz_1e21_V_per_m2": -28.0, "asymmetry": 0, "Vzz_axis": "along c (towards a neighbouring O)"}}}, "ground_state": {"method": "r²SCAN", "program": "dft", "energy_above_hull_meV_per_atom": 17, "magnetic_order": "none"}, "notes_on_the_results": {"notes": ["The parameters are for atoms at rest. Velocities are for the γ ray of 77.3 keV. The splitting has the sign of eQVzz, for the ground level's tabulated quadrupole moment Q of +547 mb (Stone, IAEA, INDC(NDS)-0833, 2021).", "At Au the isomer shift comes out as +0.02 mm/s.", "By Löwdin's projections in the DFT code, Au's d orbitals hold 9.57 electrons, and dxy + dx²−y² − (dxz + dyz)/2 − dz² is +0.36, with z along the axis of Vzz. These counts move charge from anions to cations, so they compare only between sites with like neighbours, and to about 0.03 electron. A positive imbalance makes Vzz more positive, but uneven p orbitals, which aren't counted, often outweigh it.", "The isomer shift is against a source in Pt, from the density at the nucleus by a straight line that is fitted to the measured shifts of 12 sites. It misses those by nearly a fifth of their range, so the shift isn't given as a value."]}, "run_times": {"this_property": ["r²SCAN single point with electric field gradients (8 atoms, 432 k-points): 4 s on 4 vCPUs (AMD EPYC).", "r²SCAN single point (8 atoms, 432 k-points): 6 s on 4 vCPUs (AMD EPYC).", "Together these used 40 vCPU-seconds."]}}